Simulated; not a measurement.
{"formula": "Pb3(PO4)2", "space_group": "C2/c", "property": "surface energy and band edges", "of": {"face": "(0 0 1)", "termination": "PbO, with O at 0.67 Å beneath it as cut"}, "method": {"name": "r²SCAN on a slab", "program": "dft"}, "notes": ["The cut breaks 12.4 Pb–O (2.37 to 2.63 Å) bonds per nm², for the two new faces together.", "The slab is bare and stoichiometric. A learned potential (PET-OMat) chose its cut and starting positions, from which r²SCAN relaxed it.", "The values leave out spin–orbit coupling.", "The remaining notes are on the crystal's structure and ground state.", "The gap in r²SCAN is typically 20 to 30% too narrow, by our tests.", "With spin–orbit coupling a gap in r²SCAN is usually too narrow, so it needn't be nearer the real one than the gap without."], "caution": "Some of these results are doubtful; see the notes after them.", "values": {"surface_energy_J_per_m2": null, "ionisation_energy_eV": null, "electron_affinity_eV": null}, "structure": {"cell": {"a": 11.008, "b": 8.802, "c": 8.897, "beta": 113.11}, "sites": [["Pb", "4e", 0, 0.0869, 0.25], ["Pb", "8f", 0.1474, 0.4538, 0.9389], ["P", "8f", 0.2133, 0.2017, 0.6994], ["O", "8f", 0.134, 0.3022, 0.2374], ["O", "8f", 0.1589, 0.0817, 0.5612], ["O", "8f", 0.1579, 0.3609, 0.6429], ["O", "8f", 0.1734, 0.157, 0.8429]], "relaxed_in": "r²SCAN", "starting_structure": "a measured one from the Crystallography Open Database", "slab": {"atoms": 52, "thickness_A": 16.4, "surface_cell": {"a": 7.05, "b": 7.05, "gamma": 102.7}}}, "ground_state": {"method": "r²SCAN", "program": "dft", "energy_above_hull_meV_per_atom": 0, "magnetic_order": "none"}, "notes_on_the_results": {"notes": ["More than 3.5 Å below the face, neighbouring atoms move 0.9 Å against each other as the slab relaxes, so it may no longer be a piece of this crystal. So its figures are unreliable, and none is given as a value."], "on_the_method": {"known_error": "None applies, since it gives no value."}}, "run_times": {"this_property": ["The learned potential PET-OMat, first guess at the structure, which DFT may not use (26 atoms): 9 s on 4 vCPUs (AMD EPYC).", "The learned potential PET-OMat, screening and relaxations of candidate slabs, 3 runs (at most 128 atoms): from 2.4 min (1 face) to 11 min (13 faces) on 16 vCPUs, summing to 16 min.", "r²SCAN relaxation in a fixed cell, 3 runs (cell with vacuum): from 39 s (78 atoms, 4 k-points, 7 steps) to 80 s (104 atoms, 4 k-points, 7 steps) on 16 vCPUs (Intel Xeon), summing to 3.1 min.", "r²SCAN relaxation in a fixed cell, 2 runs (52 atoms, cell with vacuum): 3.6 min (9 k-points, 12 steps) and 7.6 min (6 k-points, 7 steps) on 4 vCPUs.", "r²SCAN single point, 6 runs (cell with vacuum): from 22 s (52 atoms, 4 k-points) to 75 s (104 atoms, 9 k-points) on 16 vCPUs (Intel Xeon), summing to 4.2 min.", "r²SCAN single point, 4 runs: from 18 s (26 atoms, 45 k-points) to 70 s (52 atoms, 9 k-points, cell with vacuum) on 4 vCPUs, summing to 2.1 min.", "r²SCAN single point with band energies, 2 runs (9 k-points, cell with vacuum): 1.8 min (78 atoms, bands at 17 k-points) and 2.5 min (104 atoms, bands at 20 k-points) on 16 vCPUs (Intel Xeon).", "r²SCAN single point with band energies (26 atoms, 18 k-points, bands at 1 k-point): 19 s on 4 vCPUs (Intel Xeon).", "HSE06 single point with band energies (26 atoms, 18 k-points, bands at 1 k-point): 24 s on 16 vCPUs (Intel Xeon).", "HSE06 single point, 2 runs (4 k-points, cell with vacuum): 75 s (52 atoms) and 3.0 min (78 atoms) on 16 vCPUs (Intel Xeon).", "Together these used 9.7 vCPU-hours.", "These runs were for 3 cuts of its faces together."]}}